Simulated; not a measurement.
{"formula": "Tl6Br3ClF2", "space_group": "C2/m", "property": "electric field gradients and quadrupole couplings", "method": {"name": "r²SCAN+rVV10", "program": "dft", "known_error": "In our tests on 74 crystals, 83 quadrupole couplings of various elements lay typically 10% from the measured ones, and within 25% four times in five, though small ones can be far off."}, "notes": ["The gradients are for atoms at rest. Vzz is the tensor's principal value of largest size. A coupling is the size of eQVzz/h, for the isotope's tabulated quadrupole moment Q (Stone, IAEA, INDC(NDS)-0833, 2021). A site's number counts its element's sites in the structure's order.", "Spin–orbit coupling is left out, which can move the gradients at and beside Tl. In our tests it moved some heavy elements' by next to nothing, and Bi's in Bi₂Se₃ by over half.", "We haven't compared a gradient at Tl1 and Tl2 with measurement, so the known error doesn't cover it.", "The remaining notes are on the crystal's structure and ground state.", "Without spin–orbit coupling, the gap in r²SCAN+rVV10 of a halide of Tl or Pb is typically about 10% too narrow.", "With spin–orbit coupling a gap in r²SCAN+rVV10 is usually too narrow, so it needn't be nearer the real one than the gap without."], "caution": "Some of these results are doubtful; see the notes after them.", "structure": {"cell": {"a": 7.435, "b": 13.24, "c": 7.597, "beta": 110.29}, "sites": [["Tl", "4i", 0.2034, 0, 0.7013], ["Tl", "8j", 0.2434, 0.1817, 0.2905], ["Br", "2a", 0, 0, 0], ["Br", "4g", 0, 0.3507, 0], ["Cl", "2d", 0, 0.5, 0.5], ["F", "4h", 0, 0.1797, 0.5]], "relaxed_in": "r²SCAN+rVV10", "starting_structure": "a calculated one from the Alexandria database"}, "values": {"sites": {"Tl1": {"Vzz_1e21_V_per_m2": 6.28, "asymmetry": 0.88}, "Tl2": {"Vzz_1e21_V_per_m2": 3.54, "asymmetry": 0.65}, "Br1": {"Vzz_1e21_V_per_m2": -5.57, "asymmetry": 0.81, "isotope": "79Br", "quadrupole_coupling_size_MHz": 41.6, "highest_NQR_line_MHz": 23.0}, "Br2": {"Vzz_1e21_V_per_m2": 5.01, "asymmetry": 0.16, "isotope": "79Br", "quadrupole_coupling_size_MHz": 37.4, "highest_NQR_line_MHz": 18.8}, "Cl": {"Vzz_1e21_V_per_m2": -2.24, "asymmetry": 0.11, "Vzz_axis": "at 68° to its shortest bond (to Tl)", "isotope": "35Cl", "quadrupole_coupling_size_MHz": 4.43, "highest_NQR_line_MHz": 2.22}, "F": {"Vzz_1e21_V_per_m2": 0.45, "asymmetry": 0.58}}}, "ground_state": {"method": "r²SCAN+rVV10", "program": "dft", "energy_above_hull_meV_per_atom": 63, "magnetic_order": "none"}, "notes_on_the_results": {"notes": ["By Löwdin's projections, Cl's p orbital along the axis of Vzz holds 1.84 electrons, and the two across it 1.79 each on average. These counts move charge from anions to cations, so they compare only between sites with like neighbours, and to about 0.03 electron. In our tests an imbalance of under 0.2 electron followed the gradient poorly.", "Where the asymmetry is near 1, Vzz's sign and axis say little."]}, "run_times": {"this_property": ["r²SCAN+rVV10 single point with electric field gradients (12 atoms, 5×5×5 k-mesh): 12 s on 16 vCPUs (Intel Xeon).", "r²SCAN+rVV10 single point (12 atoms, 5×5×5 k-mesh): 9 s on 16 vCPUs (Intel Xeon).", "Together these used 5.6 vCPU-minutes."]}}